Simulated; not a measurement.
{"formula": "Cs2InV2F7", "space_group": "I4/mmm", "property": "Bader charges", "method": {"name": "r²SCAN+U (U = 1 eV on V), with Bader's analysis of the density", "program": "our DFT code", "known_error": "In our tests on over 100 crystals, our DFT code's and VASP's mean charges of an element differed by 0.01 e in the median, and by about 0.3 e at most, in perchlorates, where our DFT code's match a calculation with all the electrons."}, "notes": ["A Bader charge is not an oxidation state: in a salt it's usually smaller, and in an alloy it also counts how the atoms share the space.", "Our own script averages the atoms' charges, and gives any maximum of the density on a bond between two like atoms of a non-metal or metalloid to those atoms.", "The remaining notes are on the crystal's structure and ground state.", "In our tests on five chlorides and bromides, the gap in r²SCAN with a U was up to 1.5 eV too narrow. We have tested no fluoride, whose gap may be several eV too narrow.", "r²SCAN+U can choose the wrong magnetic order, or give one to a crystal that really has none."], "values": {"mean_charges_e": {"Cs": 0.9, "In": 0.94, "V": 1.62, "F": -0.85}, "mean_basin_volumes_Å3": {"Cs": 32.8, "In": 24.5, "V": 10.2, "F": 13.9}}, "structure": {"cell": {"a": 4.234, "c": 23.192}, "sites": [["Cs", "4e", 0, 0, 0.1855], ["In", "2a", 0, 0, 0], ["V", "4e", 0, 0, 0.4098], ["F", "2b", 0, 0, 0.5], ["F", "4e", 0, 0, 0.32], ["F", "8g", 0, 0.5, 0.0905]], "relaxed_in": "r²SCAN+U (U = 1 eV on V)", "starting_structure": "a calculated one from the Alexandria database"}, "ground_state": {"method": "r²SCAN+U", "program": "our DFT code", "energy_above_hull_meV_per_atom": 96, "magnetic_order": "antiferromagnetic"}, "run_times": {"this_property": ["Our DFT code, r²SCAN+U single point with Bader charges (24 atoms, 100 k-points, spin-polarised): 88 s on 16 vCPUs (Intel Xeon)."]}}